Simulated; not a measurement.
{"formula": "BaN", "space_group": "C2/m", "property": "band gap and magnetic moments under pressure", "method": {"name": "r²SCAN+rVV10, from cells of slightly less and more volume with the shape and atoms relaxed, at 0 K", "program": "our DFT code", "known_error": "In our tests of r²SCAN on nine mostly stiff crystals without moments, the gap's dE/d ln V was on average 1.0 eV from the measured one and its dE/dP 7 meV per GPa, though a soft crystal's error per GPa can be many times that, and those tests say nothing of a magnet's slopes."}, "notes": ["The remaining notes are on the crystal's structure and ground state.", "r²SCAN+rVV10 can choose the wrong magnetic order, or give one to a crystal that really has none."], "caution": "Some of these results are doubtful; see the notes after them.", "structure": {"cell": {"a": 14.244, "b": 3.953, "c": 6.813, "beta": 91.01}, "sites": [["Ba", "4i", 0.1443, 0, 0.4104], ["Ba", "4i", 0.3577, 0, 0.0912], ["N", "4i", 0.238, 0, 0.7521], ["N", "4i", 0.4846, 0, 0.4151]], "relaxed_in": "r²SCAN+rVV10", "starting_structure": "a guess, made by putting other elements into another crystal's structure, and relaxing or resizing it with learned potentials"}, "values": {"gap_slope_with_pressure_meV_per_GPa": 108, "gap_slope_with_log_volume_eV": -2.89, "least_direct_gap_slope_with_log_volume_eV": null, "log_moment_slope_with_log_volume": 0.02, "hydrostatic_bulk_modulus_GPa": 26.7}, "ground_state": {"method": "r²SCAN+rVV10", "program": "our DFT code", "energy_above_hull_meV_per_atom": 22, "band_gap_eV": 0.66, "magnetic_order": "antiferromagnetic"}, "notes_on_the_results": {"notes": ["With 2% less and more volume (steps of 0.02 in ln V), and the shape and atoms relaxed, in the same magnetic order, the pressure changes by +0.55 and −0.52 GPa, which is a bulk modulus of 26.7 GPa. Each 1% of volume changes a by 0.34%, b by 0.07% and c by 0.60%, and the angles too.", "The r²SCAN+rVV10 gap changes by +54 meV when squeezed and by −62 meV when stretched, so dE/d ln V is −2.89 eV and dE/dP is 108.3 meV per GPa.", "The least direct gap changes by +10 meV when squeezed and by −31 meV when stretched. Those make no single slope. The squeezed side alone gives a dE/d ln V of −0.52 eV and the stretched side −1.54, and neither counts as a result.", "The integral of the spin density's size, which is 0.22 μB per atom, changes by −0.08% when squeezed and by −0.01% when stretched, so d ln m/d ln V is 0.02.", "The remaining notes are on the crystal's structure and ground state.", "Only estimates put some other structures of this formula higher, so one may still be lower. They rest partly on a stored DFT result in VASP's r²SCAN, shifted by a fit to the scale of our DFT code's r²SCAN+rVV10, and partly on a structure that a learned potential relaxed, and DFT didn't.", "Where a spin is spread over several atoms, as here, the gap in r²SCAN+rVV10 was typically about half of HSE06's in our tests."]}, "run_times": {"this_property": ["Our DFT code, r²SCAN+rVV10 relaxation in a fixed cell, 11 runs (16 atoms, 120 k-points, spin-polarised): from 28 s to 43 s (both of those: 4 steps) on 16 vCPUs (AMD EPYC), summing to 6.6 min.", "Our DFT code, r²SCAN+rVV10 single point with band energies, 3 runs (16 atoms, 120 k-points, spin-polarised): from 22 s (bands at 39 k-points) to 40 s (bands at 79 k-points) on 16 vCPUs (AMD EPYC), summing to 91 s.", "Together these used 2.2 vCPU-hours."]}}